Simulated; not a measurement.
{"formula": "Mg8RhCu2", "space_group": "C2/m", "property": "Bader charges", "method": {"name": "r²SCAN, with Bader's analysis of the density", "program": "our DFT code", "known_error": "In our tests on over 100 crystals, our DFT code's and VASP's mean charges of an element differed by 0.01 e in the median, and by about 0.3 e at most, in perchlorates, where our DFT code's match a calculation with all the electrons."}, "notes": ["A Bader charge is not an oxidation state: in a salt it's usually smaller, and in an alloy it also counts how the atoms share the space.", "Our own script averages the atoms' charges, and gives any maximum of the density on a bond between two like atoms of a non-metal or metalloid to those atoms.", "Electrons between the atoms, as in an electride, count as an atom's unless the density has a maximum there."], "structure": {"cell": {"a": 14.793, "b": 4.492, "c": 6.486, "beta": 111.63}, "sites": [["Mg", "4i", 0.1044, 0, 0.4417], ["Mg", "4i", 0.1669, 0, 0.9336], ["Mg", "4i", 0.3204, 0, 0.7466], ["Mg", "4i", 0.4736, 0, 0.2205], ["Rh", "2a", 0, 0, 0], ["Cu", "4i", 0.3119, 0, 0.3243]], "relaxed_in": "r²SCAN", "starting_structure": "a calculated one from the Alexandria database"}, "values": {"mean_charges_e": {"Mg": 1.41, "Rh": -4.83, "Cu": -3.22}, "mean_basin_volumes_Å3": {"Mg": 7.7, "Rh": 55.2, "Cu": 41.9}}, "ground_state": {"method": "r²SCAN", "program": "our DFT code", "energy_above_hull_meV_per_atom": 67, "magnetic_order": "none"}, "run_times": {"this_property": ["Our DFT code, r²SCAN single point with Bader charges (11 atoms, 480 k-points): 12 s on 16 vCPUs (AMD EPYC)."]}}